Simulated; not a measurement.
{"formula": "Rb2Cu2CrTe4", "space_group": "C2/m", "property": "band gap", "method": {"name": "HSE06, without phonons or spin–orbit coupling", "program": "dft", "known_error": "In our tests HSE06 left no gap in two magnets that are measured to have one of about 1 eV or more."}, "notes": ["The calculation keeps the crystal's symmetry, so it could miss a gap that needs orbitals or charges to order, or atoms to pair.", "The remaining notes are on the crystal's structure and ground state.", "r²SCAN+rVV10 can give a metal moments that are too large, or that the real one lacks, and can choose the wrong order."], "caution": "The crystal's structure or ground state is in some doubt; see the notes after the results.", "structure": {"cell": {"a": 15.531, "b": 4.08, "c": 8.433, "beta": 109.3}, "sites": [["Rb", "4i", 0.1304, 0, 0.5604], ["Cu", "4i", 0.3053, 0, 0.0127], ["Cr", "2a", 0, 0, 0], ["Te", "4i", 0.1886, 0, 0.1744], ["Te", "4i", 0.4786, 0, 0.2068]], "relaxed_in": "r²SCAN+rVV10", "starting_structure": "a calculated one from the Alexandria database"}, "values": {"band_gap_eV": 0.0}, "ground_state": {"method": "r²SCAN+rVV10", "program": "dft", "energy_above_hull_meV_per_atom": 2, "band_gap_eV": 0.0, "band_gap_with_spin_orbit_eV": 0.0, "magnetic_order": "antiferromagnetic", "kind_of_order_is_decided_in_this_method": false}, "notes_on_the_results": {"notes": ["The remaining notes are on the crystal's structure and ground state.", "The magnetic order is undecided, since the lowest states are too close to rank with confidence."]}, "run_times": {"this_property": ["HSE06 single point with band energies, 2 runs (18 atoms, 40 k-points, bands at 7 k-points, spin-polarised): 46 to 50 s each on 32 vCPUs (AMD EPYC).", "PBEsol+U single point, 6 runs (18 atoms, 12 k-points, spin-polarised): 9 to 25 s each on 4 vCPUs, summing to 1.9 min.", "PBEsol+U search for the lowest filling of the orbitals (18 atoms, 12 k-points, spin-polarised, light settings): 14 s on 4 vCPUs (AMD EPYC).", "Together these used 60 vCPU-minutes."]}}